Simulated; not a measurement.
{"formula": "Tl3VCl6", "space_group": "P2_1/c", "property": "electric field gradients and quadrupole couplings", "method": {"name": "r²SCAN+U+rVV10 (U = 1 eV on V)", "program": "dft", "known_error": "In our tests on 74 crystals, none a known magnet or with a U, 83 quadrupole couplings lay typically 10% from the measured ones, but small ones can be far off, and in four salts with nearly degenerate d orbitals Fe's Mössbauer splittings were mostly 1.6 to 3 times too large."}, "notes": ["The gradients are for atoms at rest. Vzz is the tensor's principal value of largest size. A coupling is the size of eQVzz/h, for the isotope's tabulated quadrupole moment Q (Stone, IAEA, INDC(NDS)-0833, 2021). A site's number counts its element's sites in the structure's order.", "Spin–orbit coupling is left out, which can move the gradients at and beside Tl. In our tests it moved some heavy elements' by next to nothing, and Bi's in Bi₂Se₃ by over half.", "We haven't compared a gradient at Tl1 and Tl2 with measurement, so the known error doesn't cover it.", "The gradients are those of the magnetic state, whose order, uneven filling of the orbitals or slight distortion can give a site a gradient or an asymmetry that the structure's symmetry forbids. Where it makes a site's atoms differ, the largest is given. An NQR line leaves out the hyperfine field of that order, which would split it.", "The remaining notes are on the crystal's structure and ground state.", "In our tests on five chlorides and bromides, the gap in r²SCAN with a U was up to 1.5 eV too narrow.", "r²SCAN+U+rVV10 can choose the wrong magnetic order, or give one to a crystal that really has none."], "caution": "Some of these results are doubtful; see the notes after them.", "structure": {"cell": {"a": 6.808, "b": 8.02, "c": 11.843, "beta": 120.17}, "sites": [["Tl", "2a", 0, 0, 0], ["Tl", "4e", 0.2012, 0.084, 0.7486], ["V", "2d", 0.5, 0, 0.5], ["Cl", "4e", 0.1689, 0.1483, 0.4673], ["Cl", "4e", 0.2944, 0.7422, 0.4362], ["Cl", "4e", 0.4006, 0.0532, 0.2784]], "relaxed_in": "r²SCAN+U+rVV10 (U = 1 eV on V)", "starting_structure": "a calculated one from the Alexandria database"}, "values": {"sites": {"Tl1": {"Vzz_1e21_V_per_m2": 5.87, "asymmetry": 0.57}, "Tl2": {"Vzz_1e21_V_per_m2": 2.77, "asymmetry": 0.84}, "V": {"Vzz_1e21_V_per_m2": 7.25, "asymmetry": 0.31, "isotope": "51V", "quadrupole_coupling_size_MHz": 9.12, "highest_NQR_line_MHz": 1.93}, "Cl1": {"Vzz_1e21_V_per_m2": 7.89, "asymmetry": 0.4, "Vzz_axis": "towards a neighbouring V", "isotope": "35Cl", "quadrupole_coupling_size_MHz": 15.6, "highest_NQR_line_MHz": 8.0}, "Cl2": {"Vzz_1e21_V_per_m2": 9.35, "asymmetry": 0.43, "Vzz_axis": "towards a neighbouring V", "isotope": "35Cl", "quadrupole_coupling_size_MHz": 18.5, "highest_NQR_line_MHz": 9.52}, "Cl3": {"Vzz_1e21_V_per_m2": 7.66, "asymmetry": 0.51, "Vzz_axis": "towards a neighbouring V", "isotope": "35Cl", "quadrupole_coupling_size_MHz": 15.1, "highest_NQR_line_MHz": 7.88}}}, "ground_state": {"method": "r²SCAN+U+rVV10", "program": "dft", "energy_above_hull_meV_per_atom": 19, "magnetic_order": "ferromagnetic", "kind_of_order_is_decided_in_this_method": false}, "notes_on_the_results": {"notes": ["By Löwdin's projections, Cl1's p orbital along the axis of Vzz holds 1.74 electrons, and the two across it 1.85 each on average; Cl2's p orbital along the axis of Vzz holds 1.72 electrons, and the two across it 1.87 each on average; Cl3's p orbital along the axis of Vzz holds 1.73 electrons, and the two across it 1.85 each on average. These counts move charge from anions to cations, so they compare only between sites with like neighbours, and to about 0.03 electron. In our tests an imbalance of under 0.2 electron followed the gradient poorly.", "Where the asymmetry is near 1, Vzz's sign and axis say little.", "The remaining notes are on the crystal's structure and ground state.", "The magnetic order is undecided, since the lowest states are too close to rank with confidence.", "The gap depends on the order: in r²SCAN+U+rVV10 and on the same k-points, another state, with opposed spins and no net moment, has a gap that is 0.17 eV wider.", "The electrons with a U may settle in several states, and this is the lowest that a search found in this cell."]}, "run_times": {"this_property": ["r²SCAN+U+rVV10 single point with electric field gradients (20 atoms, 72 k-points, spin-polarised): 58 s on 16 vCPUs (Intel Xeon).", "r²SCAN+U+rVV10 single point (20 atoms, 72 k-points, spin-polarised): 31 s on 16 vCPUs (AMD EPYC).", "Together these used 24 vCPU-minutes."]}}